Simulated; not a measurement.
{"formula": "Ag2InGaSe4", "space_group": "I-4", "property": "self-trapping of a carrier as a small polaron", "of": {"carrier": "electron"}, "method": {"name": "r²SCAN+rVV10 supercell at one k-point, searched from several distortions in PBEsol, with the carrier's self-interaction avoided by taking its energy from an orbital of the distorted, neutral cell and its forces from a run with a twentieth of it", "program": "VASP 6.6.1, with our DFT code for the permittivities", "known_error": "In 34 cases in oxides and halides, of which only three were free holes, it agreed with measurement on whether a carrier traps itself."}, "notes": ["A starting distortion around a single atom was calculated for In, Ga and Ag, and for no other element.", "Only a few of the crystal's bonds and sites were distorted, so a trap elsewhere isn't ruled out.", "The remaining notes are on the crystal's structure and ground state.", "r²SCAN+rVV10 puts Cu's and Ag's filled d levels too high, so such a compound's gap is typically 0.6 to 1.1 eV too narrow, and can close."], "structure": {"cell": {"a": 6.048, "c": 11.377}, "sites": [["Ag", "2a", 0, 0, 0], ["Ag", "2c", 0, 0.5, 0.25], ["In", "2b", 0, 0, 0.5], ["Ga", "2d", 0, 0.5, 0.75], ["Se", "8g", 0.2316, 0.2643, 0.6312]], "relaxed_in": "r²SCAN+rVV10", "starting_structure": "a calculated one from the Materials Project"}, "values": {"trapping_energy_eV": 0.0}, "ground_state": {"method": "r²SCAN+rVV10", "program": "our DFT code", "energy_above_hull_meV_per_atom": 1, "magnetic_order": "none"}, "notes_on_the_results": {"notes": ["The supercell has 48 atoms, and its images lie 11.1 Å apart. In that cell, at one mean-value k-point, away from Γ, VASP relaxed four starting distortions with PBEsol, in which none bound the electron, and then the likeliest of them with r²SCAN+rVV10. In r²SCAN+rVV10, at that k-point, the undistorted cell's lowest empty orbital is 55% on Se, 16% on Ag, 16% on In and 13% on Ga, counting only what lies within spheres about the atoms, which would miss much of it if it is s-like.", "No self-trapped electron was found. From the likeliest starting structure it spread too far to count as localised in both functionals, even when the forces that it exerts on the atoms were artificially increased. So the trapping energy is given as 0. A large polaron, wider than the cell, isn't ruled out."]}, "run_times": {"this_property": ["Our DFT code, r²SCAN single point, 2 runs (8 atoms): 7 s (4×4×4 k-mesh) and 19 s (200 k-points) on 4 vCPUs (AMD EPYC).", "Our DFT code, r²SCAN single point with band energies, 2 runs (8 atoms, 5×5×5 k-mesh): 12 s (bands at 3 k-points) and 23 s (bands at 97 k-points) on 4 vCPUs (AMD EPYC).", "Our DFT code, r²SCAN DFPT Γ-point phonons, permittivity and Born charges with their ground state (8 atoms, 200 k-points, further k-points of its own for the field's response): 5.1 min on 4 vCPUs (Intel Xeon 6975P-C).", "pydefect, finite-size charge corrections: 5 s on 4 vCPUs (Intel Xeon)."]}}